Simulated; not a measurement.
{"formula": "HgAl2Te4", "space_group": "I-4", "property": "surface energy and band edges", "of": {"face": "(1 0 1)", "terminations": ["Te, with Al at 0.74 Å beneath it as cut", "Hg, with Te at 0.75 Å beneath it as cut"]}, "method": {"name": "r²SCAN+rVV10 on a slab", "program": "dft"}, "notes": ["The cut breaks 4.9 Hg–Te (2.83 Å) and 2.4 Al–Te (2.64 Å) bonds per nm², for the two new faces together.", "The slab's two sides differ, so its energy and stress are their means, and any pair of numbers is in the order of the terminations.", "The slab is bare and stoichiometric. A learned potential (PET-OMat) chose its cut.", "The values leave out spin–orbit coupling.", "The remaining notes are on the crystal's structure and ground state.", "The gap in r²SCAN+rVV10 is typically 20 to 30% too narrow, by our tests.", "With spin–orbit coupling a gap in r²SCAN+rVV10 is usually too narrow, so it needn't be nearer the real one than the gap without."], "caution": "Some of these results are doubtful; see the notes after them.", "values": {"mean_surface_energy_J_per_m2": null, "ionisation_energy_eV": null, "electron_affinity_eV": null}, "structure": {"cell": {"a": 6.176, "c": 11.795}, "sites": [["Hg", "2a", 0, 0, 0], ["Al", "2b", 0, 0, 0.5], ["Al", "2c", 0, 0.5, 0.25], ["Te", "8g", 0.2243, 0.2465, 0.6386]], "relaxed_in": "r²SCAN+rVV10", "starting_structure": "a calculated one from the Materials Project", "slab": {"atoms": 28, "thickness_A": 21.9, "surface_cell": {"a": 6.18, "b": 7.34, "gamma": 114.9}}}, "ground_state": {"method": "r²SCAN+rVV10", "program": "dft", "energy_above_hull_meV_per_atom": 0, "magnetic_order": "none"}, "notes_on_the_results": {"notes": ["As cut, the slab has an electric field inside, from a polar cut or from charge that passes between its sides, and it wasn't relaxed. Another termination of this face needn't have one. Such a field tilts a slab's levels, and makes its energy depend on its thickness. So its figures are unreliable, and none is given as a value."], "on_the_method": {"known_error": "None applies, since it gives no value."}}, "run_times": {"this_property": ["The learned potential PET-OMat, first guess at the structure, which DFT may not use (7 atoms): 13 s on 4 vCPUs (Intel Xeon).", "The learned potential PET-OMat, screening and relaxations of candidate slabs, 4 runs (at most 128 atoms): from 52 s (1 face) to 4.8 min (13 faces) on 16 vCPUs (AMD EPYC), summing to 8.6 min.", "r²SCAN+rVV10 single point, 11 runs: from 8 s (7 atoms, 60 k-points) to 8.5 min (14 atoms, 539 k-points) on 4 vCPUs, summing to 19 min.", "r²SCAN+rVV10 single point, 15 runs: from 11 s (14 atoms, 36 k-points) to 6.2 min (84 atoms, 32 k-points, cell with vacuum) on 16 vCPUs, summing to 26 min.", "r²SCAN+rVV10 single point (28 atoms, 72 k-points, cell with vacuum): 7 s on one H100 GPU.", "r²SCAN+rVV10 single point, 2 runs (7 atoms): 4 s (64 k-points) and 71 s (960 k-points) on 4 vCPUs.", "r²SCAN+rVV10 relaxation in a fixed cell, 7 runs (cell with vacuum): from 29 s (28 atoms, 6 k-points, 5 steps) to 6.5 min (84 atoms, 15 k-points, 8 steps) on 16 vCPUs (AMD EPYC), summing to 17 min.", "HSE06 single point with band energies (7 atoms, 4×4×4 k-mesh, bands at 2 k-points): 25 s on 16 vCPUs (AMD EPYC).", "r²SCAN+rVV10 single point with band energies, 2 runs (7 atoms, bands at 1 k-point): 3 s (32 k-points) and 7 s (4×4×4 k-mesh) on 4 vCPUs (AMD EPYC).", "r²SCAN+rVV10 single point with band energies, 2 runs (cell with vacuum): 69 s (42 atoms, 8 k-points, bands at 14 k-points) and 1.9 min (56 atoms, 16 k-points, bands at 20 k-points) on 16 vCPUs (AMD EPYC).", "HSE06 single point, 3 runs (cell with vacuum): from 47 s (28 atoms, 4 k-points) to 8.4 min (56 atoms, 6 k-points) on 16 vCPUs (AMD EPYC), summing to 11 min.", "Together these used 19 vCPU-hours and 7 s of an H100.", "These runs were for 6 cuts of its faces together."]}}